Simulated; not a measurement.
{"formula": "Sr5Ag2Au", "space_group": "I4/mcm", "property": "optical response and colour of a metal", "method": {"name": "r²SCAN", "program": "dft", "known_error": "In our tests on 21 metals, its reflectance near 633 nm missed the measured one by 4 percentage points in the median, but by 19 to 28 in copper, TiN and AuAl₂, and in an earlier test by 38 in VN."}, "notes": ["The spectrum is that of independent particles, without local fields or spin–orbit coupling. The free electrons' damping isn't calculated, but taken as 0.1 eV. The transitions between bands are smeared by 0.1 eV, and their lifetimes, which would smooth peaks and dips, are left out.", "A reflectance is a flat surface's at normal incidence, and the colour is that of its mirror reflection in daylight. They and ε are means over polarisations. The film is free-standing and has that mean ε, and the sunlight is AM1.5G. The sphere is far smaller than the wavelength, and a value for a range is a mean over photon energy.", "r²SCAN puts the filled d bands of Ag too high, so any transitions from them begin too low, in a true metal by some tenths of an eV.", "The lowest plasmon is taken as the first energy at which ε₁ rises through zero with an ε₂ under 2, or under 5 if that zero is sharp. The strongest peak of energy loss can lie far higher."], "values": {"unscreened_plasma_energy_of_free_electrons_eV": 2.34, "least_unscreened_plasma_energy_over_polarisations_eV": 2.24, "polarisation_of_plasmon_and_onset": "none, as they are those of the mean ε", "lowest_plasmon_eV": 3.94, "interband_onset_eV": null, "width_of_clear_window_above_plasmon_eV": 0.0, "reflectance_percent": {"450 nm": 57, "550 nm": 64, "633 nm": 69, "650 nm": 70}, "permittivity_at_633_nm": {"ε1": -9.4, "ε2": 8.2}, "interband_ε2": {"0.5 eV": 66, "0.75 eV": 51, "1 eV": 35, "1.25 eV": 20, "1.5 eV": 16, "2 eV": 7.7, "3 eV": 3.2, "5 eV": 3.2}, "plasmonic_quality_−ε1/ε2_at_633_nm": 1.1, "colour_CIELAB": {"L*": 84, "a*": 2, "b*": 5, "C*": 6}, "sunlight_absorbed_by_an_opaque_piece_percent": 33, "daylight_through_a_10_nm_film_percent": 49, "width_of_hyperbolic_range_eV": 0.0, "absorption_of_a_small_sphere_in_water_um2_per_um3": {"400 to 700 nm": 49, "700 to 1350 nm": 6.0}, "mean_interband_ε2_from_800_to_2500_nm": 35}, "structure": {"cell": {"a": 8.283, "c": 16.171}, "sites": [["Sr", "4c", 0, 0, 0], ["Sr", "16l", 0.1735, 0.6735, 0.1463], ["Ag", "8h", 0.3812, 0.8812, 0], ["Au", "4a", 0, 0, 0.25]], "relaxed_in": "r²SCAN", "starting_structure": "a calculated one from the Alexandria database"}, "ground_state": {"method": "r²SCAN", "program": "dft", "energy_above_hull_meV_per_atom": 27, "magnetic_order": "none"}, "notes_on_the_results": {"notes": ["The free electrons' plasma energy is 2.34 eV (2.4 across c and 2.2 along c). With the transitions between bands, the lowest plasmon lies at 3.94 eV, where the mean ε₁ rises through zero and ε₂, with the free electrons' part, is 1.8. By axis, the lowest plasmons are: 4.07 eV across c and 3.82 eV along c.", "Up to 8 eV, the mean ε₂ of the transitions between bands has a local peak of 3.7 at 5.4 eV. It is already over 1 at 0.3 eV, the lowest energy that is looked at, so no onset is given. It is over 1 at the plasmon, so no clear window, in which it would stay under 1, opens there.", "Between 0.5 and 5 eV, a small sphere of it in water absorbs with its most prominent peak at 3.24 eV, where its cross-section for each volume is 144 μm² per μm³ and ε is −3.1 + 1.8i for the polarisation that absorbs most. The sphere's plasmon needs ε₁ near −3.5 and a small ε₂.", "From 7.72 eV to 7.96 eV, ε₁ is negative for one polarisation and positive for another, and that is the widest of several such stretches. But to count as hyperbolic it has to be larger in size than ε₂ in both, and no such range is 0.05 eV wide. Within that stretch it comes nearest at 7.91 eV, where ε is 0.07 + 1.2i across c and −0.07 + 1.2i along c."]}, "run_times": {"this_property": ["r²SCAN single point with independent-particle optics (16 atoms, 147 k-points, 306 bands, k·p interpolation between the k-points): 3.7 min on 4 vCPUs (AMD EPYC)."]}}